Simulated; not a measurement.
{"formula": "Ba3CePu2O9", "space_group": "P-3m1", "property": "altermagnetism and spin splitting", "method": {"name": "r²SCAN+U (U = 1 eV on Ce and 1 eV on Pu)", "program": "dft", "known_error": "Its classing of a given order agreed with a second analysis for all 137 antiferromagnets in our tests, so it is as sure as the calculated order and structure."}, "notes": ["In the calculated order, spins are opposed in all of the Pu–Pu pairs at 4.41 Å and in none at 6.25 Å. The real crystal's pattern can be another.", "The values leave out spin–orbit coupling.", "The remaining notes are on the crystal's structure and ground state.", "The moments on plutonium are the spins alone, without the orbital moment, which opposes the spin and is usually as large or larger. The real moments on plutonium, and their order, may be quite different, or they may vanish.", "In our tests on UO₂, CeO₂ and CeF₃, the gap in r²SCAN+U was about 1 to 3 eV too narrow (against the measured gaps in Chen and Kaltsoyannis, J. Phys. Chem. C 126, 11426, 2022; Lukens et al., Chemical Science, 2023; and Itoh et al., Journal of Luminescence, 2009).", "With spin–orbit coupling a gap in r²SCAN+U is usually too narrow, so it needn't be nearer the real one than the gap without.", "r²SCAN+U can choose the wrong magnetic order, or give one to a crystal that really has none."], "values": {"is_altermagnet": false, "largest_spin_moment_within_a_sphere_μB": 3.54}, "structure": {"cell": {"a": 6.246, "c": 7.699}, "sites": [["Ba", "1a", 0, 0, 0], ["Ba", "2d", "1/3", "2/3", 0.3392], ["Ce", "1b", 0, 0, 0.5], ["Pu", "2d", "1/3", "2/3", 0.8347], ["O", "3e", 0.5, 0, 0], ["O", "6i", 0.1688, 0.8312, 0.6649]], "relaxed_in": "r²SCAN+U (U = 1 eV on Ce and 1 eV on Pu)", "starting_structure": "a calculated one from the Alexandria database"}, "ground_state": {"method": "r²SCAN+U", "program": "dft", "energy_above_hull_meV_per_atom": 43, "magnetic_order": "antiferromagnetic"}, "notes_on_the_results": {"notes": ["It isn't an altermagnet, since a translation takes one spin's atoms to the other's, which makes the two spins' bands the same at every k-point. None of the orders that were searched is one."]}}